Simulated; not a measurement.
{"formula": "Ir0.75Ni0.25Ge", "space_group": "Pnma", "property": "random alloy", "of": {"alloy": "Ir1-xNixGe", "x": 0.25}, "method": {"name": "r²SCAN on a special quasirandom cell of 64 atoms, at 0 K and without the entropy of mixing", "program": "The DFT code, and icet 4.0 for the arrangement", "known_error": "We have no test on such alloys, and in our tests on eight alloys of two metals, the mixing energy missed the measured or fitted one by 17 meV per atom on average, and by 48 in Cu–Au."}, "notes": ["Neither end member was found to have moments, and the cell was calculated without spin.", "The formation energy is relative to fcc Ir, ferromagnetic fcc Ni and diamond Ge."], "values": {"mixing_energy_meV_per_atom": -22.4, "interaction_parameter_eV_per_shared_site": -0.239, "formation_energy_eV_per_atom": -0.34, "density_g_per_cm3": 12.74, "volume_Å3_per_atom": 15.09, "volume_above_vegards_law_percent": 0.4}, "structure": {"cell": {"a": 5.509, "b": 3.509, "c": 6.245}, "sites": [[{"Ir": 0.75, "Ni": 0.25}, "4c", 0.0007, 0.25, 0.2041], ["Ge", "4c", 0.1908, 0.25, 0.5766]], "relaxed_in": "r²SCAN", "starting_structure": "one between the relaxed IrGe and NiGe, both begun in the structure of IrGe, which is a measured one from the Crystallography Open Database"}, "ground_state": {"method": "r²SCAN", "program": "dft", "energy_above_hull_meV_per_atom": 0}, "notes_on_the_results": {"notes": ["Among measured and predicted phases the hull is of IrGe (Pnma) and NiIrGe2 (Pmn2_1), and lies 19 meV per atom below the end members in this structure, from which the mixing energy is taken. The alloy lies below that hull.", "The mixing energy takes the end members on the cell's own k-points, and would be −21.8 meV per atom with them on their usual meshes. In our tests on small cells of metals, the k-points left errors of up to 4 meV per atom in the mixing energy.", "The structure is the supercell's average, in IrGe's symmetry, and the atoms lie up to 0.11 Å from its sites. A learned potential took the relaxation's first steps, and DFT finished it.", "Another structure of this formula, one from OQMD in space group Pm, lies 2 meV per atom above the crystal, which counts as a tie, and has nearly the same volume."]}, "run_times": {"this_property": ["r²SCAN single point, 5 runs (8 atoms): from 8 s (240 k-points, spin-polarised, light settings) to 22 s (72 k-points, spin-polarised) on 4 vCPUs, summing to 77 s.", "r²SCAN relaxation (8 atoms, 320 k-points, 6 steps): 6 s on 16 vCPUs (AMD EPYC).", "r²SCAN relaxation (8 atoms, 672 k-points, 6 steps): 67 s on 4 vCPUs (Intel Xeon Platinum 8259CL).", "r²SCAN single point with band energies (8 atoms, 360 k-points, bands at 305 k-points): 22 s on 4 vCPUs (Intel Xeon Platinum 8488C).", "r²SCAN single point with density of states (8 atoms, 192 k-points, 1,536-point k-mesh for the density of states): 12 s on 4 vCPUs (Intel Xeon 6975P-C).", "r²SCAN+SOC single point with density of states (8 atoms, 192 k-points, 1,536-point k-mesh for the density of states): 97 s on 4 vCPUs (Intel Xeon Platinum 8488C).", "The learned potential PET-OMat, first guess at the structure, which DFT may not use (8 atoms): 10 s on 4 vCPUs (Intel Xeon).", "r²SCAN single point, 7 runs (8 atoms): from 8 s (320 k-points, light settings) to 47 s (960 k-points) on 4 vCPUs (AMD EPYC), summing to 2.4 min.", "r²SCAN single point (64 atoms, 120 k-points): 4.3 min on 16 vCPUs (AMD EPYC).", "r²SCAN relaxation, 3 runs: from 11 s (8 atoms, 840 k-points, 5 steps) to 4.5 min (64 atoms, 48 k-points, 6 steps) on 16 vCPUs (AMD EPYC), summing to 4.8 min.", "r²SCAN single point with band energies (8 atoms, 400 k-points, bands at 345 k-points): 9 s on 16 vCPUs (AMD EPYC).", "The learned potential PET-MAD, relaxations of the shaken end members, with the choice of their supercell (64 atoms): 40 s on 4 vCPUs (AMD EPYC).", "icet and the learned potential PET-MAD, search for a special quasirandom structure, and its relaxation to start DFT from (64 atoms): 47 s on 4 vCPUs (AMD EPYC).", "Together these used 3.1 vCPU-hours.", "Of these, the runs added for a random alloy's supercell (methods run: r²SCAN, a learned potential) used 3.0 vCPU-hours.", "A calculation may also rest on runs that weren't added for it.", "Its runs, timed or not, include those on its pure end members."]}}